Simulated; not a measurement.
{"kind": "a ferroelectric domain wall in a random alloy", "material": "Ga₀.₅₆₇Sc₀.₄₃₃N", "phase": "wurtzite (P6₃mc), whose non-polar parent has flat hexagonal layers. That phase is assumed, and needn't be the stable one, nor switch in practice", "condition": "on its own relaxed lattice", "wall": "180° wall on (11-20), the armchair inversion boundary", "method": "Plane-wave PAW DFT at 0 K, with no applied field and no zero-point energy, in the DFT code, whose builds are named with the runs below. The main method is r²SCAN+rVV10, on whose forces the structures were relaxed. The periodic cell has 240 sites and two walls, and is 25 Å long. It holds one random arrangement (number 1), with the guests spread evenly over the planes, and its lattice is the single domain's, relaxed in the host's shape. The wall's energy is the mean of four walls, from two cells in which the domains have changed places, so that the alloy's local preference for either domain cancels. One wall was then put at four places, 1.7 Å apart, which climbing elastic bands join, with the wall held flat, so that all the rows of atoms in one plane reverse together. A wall that moves row by row meets lower barriers. The learned potential PET-MAD proposed starts and steps. It relaxed 6 shaken copies of each single domain, 11 of each place of the wall and several starting paths for each band, and DFT tried the lowest. A copy of a single domain in which a row had reversed wasn't counted, though in a rich alloy one can be lower. The values in r²SCAN, PBEsol, LDA and HSE06 are single points on the main method's structures, stretched as each one's lattice of the pure host is, which tend to agree better than separate relaxations would. In a rich alloy the pure host's stretch leaves the other methods under stress. The DFT code's energies are on a shifted 2×2×1 k-mesh, at a cutoff of 540 eV (510 in HSE06). Its search for lower electronic states was on for each of those points, which were closed shells, without spin.", "numerical_checks": "One arrangement in a small cell is only a sample. Along one series of AlScN the wall's energy strayed from a smooth trend by up to about 20%. Barriers hold only for the cell that is named, since in AlN eight lone defects' effects on one changed by 100% of their mean size, on average, in a cell of twice the area.", "series": ["The 180° wall on (11-20), the armchair inversion boundary, in GaN alloyed with Sc, in arrangement 1, changing the share of its Ga that is replaced", "The 180° wall on (11-20), the armchair inversion boundary, in GaN with about 44% of its Ga replaced, in arrangement 1, changing the guests"], "lab_check": "No measured barrier or binding energy was found, nor any directly measured wall energy, so those are unchecked. The main method met five of six marks on walls' structure and gap, which were set beforehand. At GaN's (10-10) wall one domain's Ga layers lie 7.5 pm along c from the other's N layers, against a measured 8 ± 1 (7% less), and the wall expands by 4.7 pm, against 0 ± 4, which is the miss (1.7% of the planes' spacing; Labat et al., doi:10.1021/acsnano.5b03857). That plane is lower than (11-20), as is seen. The gap there is unchanged within 0.4%, where luminescence suggests a fall of 0.55% (arXiv:1607.04036). That met its mark only barely, so small changes of a gap shouldn't be trusted. In GaN with 31% Sc, the steps between facing columns are 2% larger for the metals, and 15% smaller for N, than those imaged in a film that its authors modelled at that share (arXiv:2312.08645).", "wall_energy_mJ_per_m2": {"r²SCAN+rVV10": 221, "r²SCAN": 210, "PBEsol": 201, "LDA": 216, "HSE06": 202}, "mean_barrier_of_the_three_steps_in_both_directions_mJ_per_m2": {"r²SCAN+rVV10": 141, "r²SCAN": 141, "PBEsol": 130, "LDA": 138, "HSE06": 141}, "agreement": "The methods agree on the sign of the wall's energy, and span 9% of the largest value. The methods agree on the sign of the mean barrier to one step of the wall, and span 8% of the largest value.", "frame": "The wall lies in the xy plane, with the domain A above it and B below, and a step moves it upwards, so that B grows. From the non-polar parent, A's cations are shifted against its anions towards +x, and B's towards −x, and at a 90° wall both towards +z as well. A row is a line of atoms along x.", "steps": [{"band": 1, "cations_in_the_rows_that_reverse": {"Ga": 5, "Sc": 3}, "barrier_upwards_and_downwards_eV": {"r²SCAN+rVV10": [1.168, 1.248], "r²SCAN": [1.17, 1.249], "PBEsol": [1.079, 1.151], "LDA": [1.124, 1.212], "HSE06": [1.163, 1.244]}}, {"band": 2, "cations_in_the_rows_that_reverse": {"Sc": 4, "Ga": 4}, "barrier_upwards_and_downwards_eV": {"r²SCAN+rVV10": [0.907, 0.909], "r²SCAN": [0.915, 0.914], "PBEsol": [0.838, 0.848], "LDA": [0.879, 0.883], "HSE06": [0.919, 0.915]}}, {"band": 3, "cations_in_the_rows_that_reverse": {"Ga": 5, "Sc": 3}, "barrier_upwards_and_downwards_eV": {"r²SCAN+rVV10": [0.939, 1.124], "r²SCAN": [0.951, 1.13], "PBEsol": [0.872, 1.037], "LDA": [0.894, 1.08], "HSE06": [0.957, 1.129]}}], "in_r²SCAN+rVV10": {"lattice_Å": {"a": 3.346, "c": 5.152}, "shift_between_the_domains_as_a_share_of_the_pure_host's": 0.866, "wall's_area_in_the_cell_Å2": 119.4, "pure_host's_wall_energy_mJ_per_m2": 398, "bonds_and_charges": {"about": "An ion's neighbours are the counter-ions within 1.27 times the mean of its three shortest bonds.", "in_a_single_domain": {"Ga": {"ions_by_number_of_neighbours": {"4": 68}, "shortest_mean_longest_bond_Å": [1.916, 1.966, 2.053], "least_and_most_Bader_charge": [1.61, 1.65]}, "N": {"least_and_most_Bader_charge": [-1.82, -1.65]}, "Sc": {"ions_by_number_of_neighbours": {"4": 52}, "shortest_mean_longest_bond_Å": [2.029, 2.082, 2.163], "least_and_most_Bader_charge": [1.88, 1.91]}}, "within_2.9_Å_of_the_walls": {"Ga": {"ions_by_number_of_neighbours": {"4": 37}, "shortest_mean_longest_bond_Å": [1.895, 1.964, 2.103], "least_and_most_Bader_charge": [1.59, 1.65]}, "N": {"least_and_most_Bader_charge": [-1.81, -1.66]}, "Sc": {"ions_by_number_of_neighbours": {"4": 27}, "shortest_mean_longest_bond_Å": [2.009, 2.083, 2.183], "least_and_most_Bader_charge": [1.88, 1.91]}}}}, "gap_on_the_k-mesh,_which_misses_Γ,_in_a_single_domain_and_with_the_walls_eV": {"r²SCAN+rVV10": [3.52, 3.36], "HSE06": [4.31, 4.16]}, "structure_in_r²SCAN+rVV10": {"about": "The atoms within 2.9 Å of the plane where the domains were joined, in Å.", "cell": [[10.304, 0.0, 0.0], [0.0, 11.592, 0.0], [0.001, 2.85, 25.182]], "atoms": ["Sc -0.273 4.790 -2.507", "Ga 2.218 6.666 -2.462", "N 0.265 6.799 -2.484", "N 2.692 4.739 -2.451", "Sc -0.319 10.567 -2.570", "Ga 2.230 0.932 -2.517", "N 0.271 1.005 -2.518", "N 2.799 10.660 -2.534", "Sc 4.829 4.780 -2.477", "Ga 7.390 6.686 -2.453", "N 5.464 6.760 -2.354", "N 7.928 4.823 -2.481", "Sc 4.906 10.606 -2.554", "Ga 7.386 0.905 -2.649", "N 5.457 0.965 -2.683", "N 7.845 10.572 -2.614", "Ga -0.374 1.906 -0.907", "Ga 2.234 3.734 -0.819", "N 0.257 3.692 -0.864", "N 2.838 1.886 -0.884", "Ga -0.298 7.676 -0.850", "Sc 2.345 9.548 -0.852", "N 0.184 9.538 -0.873", "N 2.813 7.516 -0.844", "Sc 4.952 1.865 -0.902", "Ga 7.422 3.821 -0.903", "N 5.444 3.828 -0.791", "N 7.908 1.939 -1.059", "Ga 4.797 7.664 -0.794", "Sc 7.437 9.489 -0.877", "N 5.288 9.543 -0.754", "N 8.026 7.522 -0.854", "Sc 0.146 10.628 0.883", "Ga 2.909 0.899 0.832", "N -0.322 1.051 0.876", "N 2.274 10.693 0.869", "Sc 0.202 4.732 0.903", "Ga 2.871 6.603 0.875", "N -0.215 6.766 0.894", "N 2.379 4.713 0.911", "Ga 5.527 10.522 0.918", "Sc 7.894 1.013 0.850", "N 4.981 0.767 0.877", "N 7.578 10.593 0.840", "Sc 5.517 4.834 0.974", "Ga 8.119 6.608 0.863", "N 4.860 6.786 0.927", "N 7.692 4.685 0.866", "Ga 0.348 7.684 2.508", "Sc 2.926 9.654 2.514", "N -0.307 9.511 2.561", "N 2.299 7.662 2.411", "Ga 0.354 1.865 2.527", "Ga 2.911 3.758 2.547", "N -0.279 3.675 2.597", "N 2.372 1.853 2.484", "Ga 5.506 7.644 2.503", "Sc 7.909 9.547 2.561", "N 5.100 9.599 2.598", "N 7.443 7.538 2.405", "Sc 5.360 1.826 2.633", "Ga 8.088 3.706 2.561", "N 4.850 3.814 2.643", "N 7.420 1.883 2.686"]}, "run_times": ["r²SCAN+rVV10 relaxation of the unit cell, with starts or steps proposed by the learned potential PET-MAD, and its Berry phases (4 atoms): 25 s on 8 vCPUs (AMD EPYC).", "r²SCAN+rVV10 relaxations and elastic bands of a clean wall in the DFT code, with starts or steps proposed by the learned potential PET-MAD (60 atoms): 821 s on 8 vCPUs (AMD EPYC).", "r²SCAN+rVV10 single points, with a search for lower electronic states (60 atoms): 89 s on 8 vCPUs (AMD EPYC).", "r²SCAN+rVV10 relaxations of the alloy's two single domains, in the DFT code, with starts or steps proposed by the learned potential PET-MAD (240 atoms): 419 s on 16 vCPUs (AMD EPYC).", "r²SCAN+rVV10 relaxations of the alloy with the wall at one place, in the DFT code, with starts or steps proposed by the learned potential PET-MAD, 5 runs (240 atoms): 348 to 1,027 s each on 16 vCPUs (AMD EPYC, Intel Xeon).", "r²SCAN+rVV10 elastic bands of one step of the wall, in the DFT code, with starts or steps proposed by the learned potential PET-MAD, 3 runs (240 atoms): 1,659 to 3,824 s each on 16 vCPUs (AMD EPYC, Intel Xeon).", "r²SCAN+rVV10 single points, with a search for lower electronic states (240 atoms): 4,406 s on 16 vCPUs (Intel Xeon).", "r²SCAN relaxation of the unit cell, with starts or steps proposed by the learned potential PET-MAD, and its Berry phases (4 atoms): 25 s on 8 vCPUs (AMD EPYC).", "r²SCAN single points, with a search for lower electronic states (240 atoms): 6,336 s on 16 vCPUs (AMD EPYC 9755).", "PBEsol relaxation of the unit cell, with starts or steps proposed by the learned potential PET-MAD, and its Berry phases (4 atoms): 22 s on 8 vCPUs (AMD EPYC).", "PBEsol single points, with a search for lower electronic states (240 atoms): 642 s on 16 vCPUs (AMD EPYC).", "LDA relaxation of the unit cell, with starts or steps proposed by the learned potential PET-MAD, and its Berry phases (4 atoms): 28 s on 8 vCPUs (AMD EPYC).", "LDA single points, with a search for lower electronic states (240 atoms): 720 s on 16 vCPUs (Intel Xeon).", "HSE06 relaxation of the unit cell, with starts or steps proposed by the learned potential PET-MAD (4 atoms): 28 s on 8 vCPUs (AMD EPYC).", "HSE06 single points, with a search for lower electronic states (240 atoms): 332 s on one H100."]}